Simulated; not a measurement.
{"formula": "La2AgBiS5", "space_group": "Pnma", "property": "effective masses", "method": {"name": "r²SCAN without spin–orbit coupling or phonons, as the bare bands' conductivity masses, averaged over each edge's carriers at 300 K", "program": "The DFT code and BoltzTraP2 26.3.1", "known_error": "Without spin–orbit coupling, masses in compounds of Tl, Pb, Bi, Po or At can be far off, and in our tests on two lead chalcogenides were about four times the measured ones or more."}, "notes": ["A carrier's mass is the harmonic mean over directions.", "The distance to the next band is the least at one k-point, among the states within 0.1 eV of the edge.", "Spin–orbit coupling on its heavy atoms can change the masses markedly.", "Coordinates of k are in the reciprocal axes of the conventional cell.", "The remaining notes are on the crystal's structure and ground state.", "r²SCAN puts Cu's and Ag's filled d levels too high, so such a compound's gap is typically 0.6 to 1.1 eV too narrow, and can close.", "With spin–orbit coupling a gap in r²SCAN is usually too narrow, so it needn't be nearer the real one than the gap without."], "caution": "The crystal's structure or ground state is in some doubt; see the notes after the results.", "values": {"electron_mass_mₑ": 1.6, "electron_masses_by_direction_mₑ": {"along b": 0.74, "along c": 3.5, "along a": 4.0}, "electron_density_of_states_mass_mₑ": 2.9, "effective_density_of_conduction_states_at_300_K_per_cm3": 1.2e+20, "conduction_bottom_at": "near k = (0.26, 0, 0.04)", "distance_to_the_next_conduction_band_eV": 0.0, "hole_mass_mₑ": 0.81, "hole_masses_by_direction_mₑ": {"along a": 0.58, "along c": 0.89, "along b": 1.1}, "hole_density_of_states_mass_mₑ": 0.79, "effective_density_of_valence_states_at_300_K_per_cm3": 1.8e+19, "valence_top_at": "Γ", "distance_to_the_next_valence_band_eV": 0.12}, "structure": {"cell": {"a": 12.074, "b": 4.033, "c": 17.684}, "sites": [["Ag", "4c", 0.1057, 0.25, 0.0061], ["La", "4c", 0.1217, 0.25, 0.405], ["La", "4c", 0.4583, 0.25, 0.3182], ["Bi", "4c", 0.2022, 0.25, 0.6375], ["S", "4c", 0.2, 0.25, 0.8817], ["S", "4c", 0.2416, 0.25, 0.2318], ["S", "4c", 0.3903, 0.25, 0.0299], ["S", "4c", 0.4214, 0.25, 0.5928], ["S", "4c", 0.49, 0.25, 0.8021]], "relaxed_in": "r²SCAN", "starting_structure": "a guess, made by putting other elements into another crystal's structure, and relaxing or resizing it with learned potentials"}, "ground_state": {"method": "r²SCAN", "program": "dft", "energy_above_hull_meV_per_atom": 0, "magnetic_order": "none"}, "notes_on_the_results": {"notes": ["The remaining notes are on the crystal's structure and ground state.", "The ground state's band edges weren't searched for again with spin–orbit coupling, so its gap with that may be too wide."]}, "run_times": {"this_property": ["r²SCAN single point with band energies, 6 runs (36 atoms, 12 k-points): from 18 s (bands at 18 k-points) to 3.5 min (bands at 320 k-points) on 16 vCPUs (AMD EPYC), summing to 13 min.", "r²SCAN single point with band energies (36 atoms, 12 k-points, bands at 1 k-point): 24 s on 4 vCPUs (AMD EPYC).", "BoltzTraP2, band interpolation and Boltzmann transport (36 atoms, 8 bands, 488 irreducible k-points): 6 s on 4 vCPUs (AMD EPYC).", "Together these used 3.5 vCPU-hours."]}}